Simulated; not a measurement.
{"formula": "LaYNi2", "space_group": "Pmc2_1", "property": "electric field gradients and quadrupole couplings", "method": {"name": "r²SCAN", "program": "our DFT code", "known_error": "In our tests on 74 crystals, 83 quadrupole couplings of various elements lay typically 10% from the measured ones, and within 25% four times in five, though small ones can be far off."}, "notes": ["The gradients are for atoms at rest. Vzz is the tensor's principal value of largest size. A coupling is the size of eQVzz/h, for the isotope's tabulated quadrupole moment Q (Stone, IAEA, INDC(NDS)-0833, 2021). A site's number counts its element's sites in the structure's order."], "caution": "Some of these results are doubtful; see the notes after them.", "structure": {"cell": {"a": 4.372, "b": 5.444, "c": 7.133}, "sites": [["La", "2a", 0, 0.1204, 0], ["Y", "2b", 0.5, 0.3834, 0.363], ["Ni", "2a", 0, 0.3839, 0.6414], ["Ni", "2b", 0.5, 0.1364, 0.7156]], "relaxed_in": "r²SCAN", "starting_structure": "a guess, made by putting other elements into another crystal's structure, and relaxing or resizing it with learned potentials"}, "values": {"sites": {"La": {"Vzz_1e21_V_per_m2": 7.85, "asymmetry": 0.04, "Vzz_axis": "at 21° to its shortest bond (to Ni)", "isotope": "139La", "quadrupole_coupling_size_MHz": 39.1, "highest_NQR_line_MHz": 8.38}, "Y": {"Vzz_1e21_V_per_m2": -5.66, "asymmetry": 0.83}, "Ni1": {"Vzz_1e21_V_per_m2": -5.16, "asymmetry": 0.33, "isotope": "61Ni", "quadrupole_coupling_size_MHz": 20.2, "highest_NQR_line_MHz": 10.3}, "Ni2": {"Vzz_1e21_V_per_m2": 4.49, "asymmetry": 0.42, "isotope": "61Ni", "quadrupole_coupling_size_MHz": 17.6, "highest_NQR_line_MHz": 9.05}}}, "ground_state": {"method": "r²SCAN", "program": "our DFT code", "energy_above_hull_meV_per_atom": 21, "magnetic_order": "none"}, "notes_on_the_results": {"notes": ["Among the atoms of La, Vzz lies along 2 different directions.", "The gradient at Ni1 and Ni2 is less sure than the known error says. In our repeats of gradients over 0.3 × 10²¹ V/m² that passed our other checks, our DFT code's and VASP's sizes differed by over a quarter at 17 of 48 sites of Ni and 12 of 44 of Ir, against 4% of all others.", "At Y, Ni1 and Ni2, a coarser mesh of k-points may change the gradient by up to a quarter, or by 0.04 × 10²¹ V/m² where it is small.", "Where the asymmetry is near 1, Vzz's sign and axis say little."]}, "run_times": {"this_property": ["Our DFT code, r²SCAN single point with electric field gradients, 2 runs (8 atoms): 26 s (1,134 k-points) and 38 s (2,288 k-points) on 16 vCPUs (AMD EPYC)."]}}